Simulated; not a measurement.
{"formula": "Cs3RbCd2Cl8", "space_group": "P-3m1", "property": "spin–orbit splittings at the band edges", "method": {"name": "r²SCAN with spin–orbit coupling", "program": "dft", "known_error": "In our tests on 11 semiconductors with no atom heavier than tellurium, r²SCAN's split-off energies were typically 5% under the measured ones (in Carrier and Wei, arXiv:cond-mat/0403409), while its gaps are usually too narrow, and its spin splittings have had only one test against measurement (Sakano et al., arXiv:1205.3005)."}, "notes": ["The bands, and so the gap, were made self-consistent with spin–orbit coupling, with no atom moved.", "The crystal has an inversion, which with time reversal keeps every level twofold, so no band's spins are split.", "The remaining notes are on the crystal's structure and ground state.", "The gap of a halide in r²SCAN+rVV10 is typically 25 to 35% too narrow, by our tests."], "structure": {"cell": {"a": 7.673, "c": 9.931}, "sites": [["Cs", "1a", 0, 0, 0], ["Cs", "2d", "1/3", "2/3", 0.3937], ["Rb", "1b", 0, 0, 0.5], ["Cd", "2d", "1/3", "2/3", 0.8242], ["Cl", "2d", "1/3", "2/3", 0.0654], ["Cl", "6i", 0.1694, 0.8306, 0.7056]], "relaxed_in": "r²SCAN+rVV10", "starting_structure": "a calculated one from the Alexandria database"}, "values": {"r²SCAN_gap_without_the_coupling_eV": 4.79, "r²SCAN_gap_with_the_coupling_eV": 4.75, "valence_top_at": "Γ", "conduction_bottom_at": "Γ", "valence_spin_splitting_meV": 0, "valence_spin_splitting_coefficient_α_eV_Å": 0, "conduction_spin_splitting_meV": 0, "conduction_spin_splitting_coefficient_α_eV_Å": 0}, "ground_state": {"method": "r²SCAN+rVV10", "program": "dft", "energy_above_hull_meV_per_atom": 97, "magnetic_order": "none"}, "notes_on_the_results": {"notes": ["Without the coupling, neither edge is a threefold level that lies clear of the other bands, so no split-off energy is given."]}, "run_times": {"this_property": ["r²SCAN single point, 2 runs (14 atoms): 11 s (18 k-points) and 17 s (100 k-points) on 4 vCPUs (Intel Xeon).", "r²SCAN single point with band energies, 2 runs (14 atoms, 18 k-points): 11 s (bands at 3 k-points) and 16 s (bands at 24 k-points) on 4 vCPUs (Intel Xeon).", "r²SCAN+SOC single point with band energies (14 atoms, 18 k-points, with a search for the band edges over many further k-points): 17 s on 16 vCPUs (Intel Xeon).", "Together these used 8.2 vCPU-minutes."]}}